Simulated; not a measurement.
{"formula": "CrMnRuSb", "space_group": "F-43m", "property": "magnetocrystalline anisotropy and orbital moments", "method": {"name": "r²SCAN with spin–orbit coupling, by second variation with a local stand-in for r²SCAN's exchange–correlation kernel in the spins' response", "program": "dft", "known_error": "We haven't tested its orbital moments against measurements."}, "notes": ["Orbital moments are means over a site's atoms, within atomic spheres, in second variation, and positive where parallel to the atom's spin.", "The finest k-mesh has 729 points, with 47 empty bands and a smearing of 0.1 eV.", "The remaining notes are on the crystal's structure and ground state.", "r²SCAN puts the magnetic metals Cr, Fe and Co too low in energy beside many of their compounds, so one that has been made can seem unstable, most of all where that element is among its competing phases.", "r²SCAN can give a metal moments that are too large, or that the real one lacks, and can choose the wrong order."], "values": {"anisotropy_constant_MJ_per_m3": null, "spin_magnetisation_T": 0.31, "orbital_moments_μB": {"spins along a": {"Cr": -0.003, "Mn": 0.013, "Ru": 0.02}}}, "structure": {"cell": {"a": 6.257}, "sites": [["Cr", "4a", 0, 0, 0], ["Mn", "4c", 0.25, 0.25, 0.25], ["Ru", "4b", 0.5, 0.5, 0.5], ["Sb", "4d", 0.75, 0.75, 0.75]], "relaxed_in": "r²SCAN", "starting_structure": "a calculated one from the Open Quantum Materials Database"}, "ground_state": {"method": "r²SCAN", "program": "dft", "energy_above_hull_meV_per_atom": 84, "magnetic_order": "ferrimagnetic"}, "notes_on_the_results": {"notes": ["In the calculated order, spins are opposed in all of the Cr–Mn pairs at 2.71 Å. The real crystal's pattern can be another.", "Spin–orbit coupling is added to the collinear state by second variation. In r²SCAN the spin moments within atomic spheres are Cr −2.89, Mn 3.89, Ru 0.56, Sb 0.09 μB.", "The crystal and its order are cubic, so to second order in the coupling no direction is favoured. The fourth-order constant that is left isn't calculated. In a metal it is usually some hundredths of a MJ/m³, but can be much more where an atom has a large orbital moment."]}, "run_times": {"this_property": ["r²SCAN single point with force-theorem magnetic anisotropy (4 atoms, 9×9×9 k-mesh, spin-polarised): 51 s on 4 vCPUs (Intel Xeon)."]}}